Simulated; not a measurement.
{"formula": "CaMnGa4", "space_group": "Pmma", "property": "magnetic ground state among collinear orders", "method": {"name": "r²SCAN", "program": "dft", "known_error": "On metals of V to Ni other than oxides and halides in our tests, it told rightly whether a magnet has a net moment or is an antiferromagnet in 82 of 96, made strong magnets' net moments 14% too large on average, and gave moments to 13 of 22 that have no magnetic order. Its competing phases and elements may have used any of our builds. Put on one zero, their energies agreed within 0.13 meV per atom in nine of ten, but about one magnetic run in fifty ended in another state."}, "notes": ["The moments are spins alone, and a site's is that within a sphere whose radius is about 0.4 of its atom's shortest bond.", "A label such as Ga3 counts that element's sites, in the structure's order.", "Plain r²SCAN's moments in the antiferromagnetic metals that we tested were about right where the measured ones are large, but 1 to 2 μB too high where those are about 2 μB or less. Plain r²SCAN also gives moments, small or large, to many metals that have no magnetic order."], "caution": "Some of these results are doubtful; see the notes after them.", "values": {"magnetic_order": "antiferromagnetic", "kind_of_order_is_decided_in_this_method": true, "net_moment_μB_per_formula_unit": 0.0, "site_moments_μB": {"Mn": [2.81, -2.81], "Ga3": [0.03, -0.03]}, "list_of_orders": [{"order": "the ground state's order (spins opposed in none of the Mn–Mn pairs at 4.00 Å, all at 4.76 Å and none at 5.72 Å)", "energy_meV_per_magnetic_atom": -11.1}, {"order": "spins opposed in none of the Mn–Mn pairs at 4.00 Å, all at 4.76 Å and all at 5.72 Å", "energy_meV_per_magnetic_atom": -0.9}, {"order": "parallel spins", "energy_meV_per_magnetic_atom": 0}, {"order": "spins opposed in all of the Mn–Mn pairs at 4.00 Å, none at 4.76 Å and all at 5.72 Å", "energy_meV_per_magnetic_atom": 4.1}]}, "structure": {"cell": {"a": 7.8, "b": 3.995, "c": 6.997}, "sites": [["Ca", "2e", 0.25, 0, 0.3738], ["Mn", "2e", 0.25, 0, 0.8016], ["Ga", "2a", 0, 0, 0], ["Ga", "2f", 0.25, 0.5, 0.0479], ["Ga", "4j", 0.063, 0.5, 0.6864]], "relaxed_in": "r²SCAN", "starting_structure": "a calculated one from the Alexandria database"}, "ground_state": {"method": "r²SCAN", "program": "dft", "energy_above_hull_meV_per_atom": 118}, "notes_on_the_results": {"notes": ["By their coarse meshes of k-points, the list's energies can be several meV off.", "Spins are parallel out to 4.00 Å, and opposed in all of the Mn–Mn pairs at 4.79 Å and in none at 5.75 Å. The spins form (001) layers 2.8 to 4.2 Å apart, two up and two down.", "This is the lowest state found from 18 collinear starts. The list's distances and energies, per Mn, are from rougher runs with fewer k-points, on the structure relaxed from parallel spins. With the two compared states relaxed and with the full k-points, this state lies 12.7 meV per Mn below parallel spins. The list leaves out further states, from +13.8 up."]}}